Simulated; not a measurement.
{"formula": "EuV(PO4)2", "space_group": "C2/m", "property": "Bader charges", "method": {"name": "r²SCAN+U (U = 1 eV on V), with Bader's analysis of the density", "program": "our DFT code", "known_error": "In our tests on over 100 crystals, our DFT code's and VASP's mean charges of an element differed by 0.01 e in the median, and by about 0.3 e at most, in perchlorates, where our DFT code's match a calculation with all the electrons."}, "notes": ["Sites are numbered by element in the order of the structure's list, and are given only where an element's atoms differ by 0.05 e or more.", "A Bader charge is not an oxidation state: in a salt it's usually smaller, and in an alloy it also counts how the atoms share the space.", "Our own script averages the atoms' charges, and gives any maximum of the density on a bond between two like atoms of a non-metal or metalloid to those atoms.", "Electrons between the atoms, as in an electride, count as an atom's unless the density has a maximum there.", "The remaining notes are on the crystal's structure and ground state.", "r²SCAN can make the volume of a compound of divalent Eu 5% too small. It also binds trivalent Eu too weakly, by about 0.6 eV for each Eu atom beyond its usual error, in our test against measurement.", "r²SCAN+U can choose the wrong magnetic order, or give one to a crystal that really has none."], "caution": "The crystal's structure or ground state is in some doubt; see the notes after the results.", "structure": {"cell": {"a": 7.902, "b": 5.222, "c": 7.153, "beta": 93.96}, "sites": [["Eu", "2a", 0, 0, 0], ["V", "2c", 0, 0, 0.5], ["P", "4i", 0.3675, 0, 0.7235], ["O", "4i", 0.2348, 0, 0.5573], ["O", "4i", 0.2981, 0, 0.9164], ["O", "8j", 0.0229, 0.2556, 0.2918]], "relaxed_in": "r²SCAN+U (U = 1 eV on V)", "starting_structure": "a calculated one from the Alexandria database"}, "values": {"mean_charges_e": {"Eu": 2.06, "V": 2.18, "P": 3.89, "O": -1.5}, "charges_of_unlike_sites_e": {"O1": -1.44, "O2": -1.56, "O3": -1.5}, "mean_basin_volumes_Å3": {"Eu": 16.9, "V": 7.4, "P": 2.8, "O": 14.6}}, "ground_state": {"method": "r²SCAN+U", "program": "our DFT code", "energy_above_hull_meV_per_atom": 9, "magnetic_order": "ferromagnetic", "kind_of_order_is_decided_in_this_method": false}, "notes_on_the_results": {"notes": ["The remaining notes are on the crystal's structure and ground state.", "The crystal lies 9 meV per atom above another structure of this formula, one built by analogy with a form of SrTiP₂O₈, in space group C2/c.", "Its Eu has a moment of about 6 μB, which marks it as trivalent, or nearly so. The real trivalent ion has no moment in its ground state, since its orbital moment, which is left out here, cancels its spin. r²SCAN+U also puts its one empty majority-spin 4f level at or just above the Fermi level, which closes any real gap or makes it far too narrow.", "The magnetic order is undecided, since the lowest states are too close to rank with confidence.", "The ground state's Fermi level lies about 0.1 eV below a gap of about 0.9 eV, with 1 hole between them for every 12 atoms. r²SCAN puts europium's filled 4f states too high, which often closes a gap, and then makes its magnetic order unreliable. In that functional the crystal's electrons nearly fill whole bands, so the real one may well be a semiconductor."]}, "run_times": {"this_property": ["Our DFT code, r²SCAN+U single point with Bader charges (12 atoms, 768 k-points, spin-polarised): 2.1 min on 16 vCPUs (Intel Xeon)."]}}